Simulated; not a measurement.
{"formula": "KNa2TlI4", "space_group": "P2/m", "property": "refractive index and optical absorption", "method": {"name": "r²SCAN with spin–orbit coupling, by independent particles, with the shift that would give HSE06's gap without the coupling, and without excitons, local fields or phonons", "program": "dft", "known_error": "In our tests it missed 15 measured gaps of compounds of Tl, Pb or Bi by 0.4 eV on average, mostly too low, and eight refractive indices were 4% too high."}, "notes": ["Each transition is smeared by 0.1 eV, which limits how well an onset is placed.", "In our tests on five halides of Tl or Pb, HSE06's gap with the coupling was 0.4 to 1.0 eV narrower than the measured one.", "The remaining notes are on the crystal's structure and ground state.", "Without spin–orbit coupling, the gap in r²SCAN+rVV10 of a halide of Tl or Pb is typically about 10% too narrow.", "With spin–orbit coupling a gap in r²SCAN+rVV10 is usually too narrow, so it needn't be nearer the real one than the gap without."], "values": {"refractive_index_at_long_wavelengths": 1.98, "electronic_permittivity": 3.93, "refractive_index_at_589_nm": 2.07, "refractive_index_at_589_nm_by_polarisation": {"along a": 2.06, "along b": 2.06, "perpendicular to the ab plane": 2.11}, "birefringence_at_long_wavelengths": 0.039, "birefringence_at_589_nm": 0.05, "abbe_number": 14, "onset_of_direct_absorption_at_1_per_μm_eV": 3.65, "onset_above_band_gap_eV": 0.12, "onset_of_direct_absorption_at_10_per_μm_eV": 3.93, "direct_absorption_at_589_nm_per_μm": 0, "efficiency_of_an_ideal_solar_cell_0.5_μm_thick_by_direct_absorption_percent": 0.7}, "structure": {"cell": {"a": 8.118, "b": 4.686, "c": 8.334, "beta": 108.95}, "sites": [["K", "1a", 0, 0, 0], ["Na", "1f", 0, 0.5, 0.5], ["Na", "1g", 0.5, 0, 0.5], ["Tl", "1e", 0.5, 0.5, 0], ["I", "2m", 0.2408, 0, 0.7239], ["I", "2n", 0.258, 0.5, 0.2753]], "relaxed_in": "r²SCAN+rVV10", "starting_structure": "a calculated one from the Alexandria database"}, "ground_state": {"method": "r²SCAN+rVV10", "program": "dft", "energy_above_hull_meV_per_atom": 14, "magnetic_order": "none"}, "notes_on_the_results": {"notes": ["Every transition is moved up by 0.27 eV, which without the coupling would make the least direct gap 4.05 eV, as in HSE06. The coupling narrows r²SCAN's least direct gap by 0.40 eV, to 3.38 eV, which the shift makes 3.64 eV. It narrows r²SCAN's band gap by 0.38 eV, and the same change turns the 3.91 eV in HSE06 into 3.53 eV.", "The polarisations' onsets lie close together: their spread, from where one reaches 1 per μm to where all do, is 0.05 eV.", "Up to 11 eV, the mean ε₂, smoothed by 0.1 eV, has peaks of 3.4 at 4.2 eV, 4.4 at 5.0 eV, 5.7 at 7.2 eV and 4.8 at 8.5 eV.", "Without the coupling, by the same functional and shift, absorption would reach 1 per μm at 4.07 eV, which is 0.16 eV above its band gap of 3.91 eV; the spread between polarisations would be 0.25 eV; the index at 589 nm would be 2.04; the Abbe number would be 17.3; a film's efficiency would be 0.0%."]}, "run_times": {"this_property": ["r²SCAN single point, 2 runs (8 atoms): 9 s (32 k-points) and 15 s (120 k-points) on 4 vCPUs (Intel Xeon).", "r²SCAN single point with band energies (8 atoms, 32 k-points, bands at 90 k-points): 13 s on 16 vCPUs (AMD EPYC).", "r²SCAN single point with band energies, 2 runs (8 atoms, 32 k-points): 7 s (bands at 9 k-points) and 37 s (bands at 71 k-points) on 4 vCPUs (Intel Xeon).", "HSE06 single point with band energies (8 atoms, 16 k-points, bands at 4 k-points): 29 s on 16 vCPUs (Intel Xeon).", "r²SCAN+SOC single point with band energies (8 atoms, 32 k-points, with a search for the band edges over many further k-points): 8 s on 16 vCPUs (AMD EPYC).", "r²SCAN+SOC single point with independent-particle optics (8 atoms, 48 k-points, 1,296-point k-mesh for the optics, 210 bands): 4.0 min on 16 vCPUs (AMD EPYC).", "r²SCAN single point with independent-particle optics (8 atoms, 48 k-points, 1,296-point k-mesh for the optics, 105 bands): 29 s on 16 vCPUs (AMD EPYC).", "r²SCAN single point with independent-particle optics (8 atoms, 54 k-points, 105 bands, k·p interpolation between the k-points): 92 s on 4 vCPUs (Intel Xeon).", "Together these used 95 vCPU-minutes."]}}